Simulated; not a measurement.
{"material": "amorphous SiO₂/largely crystalline HfO₂ with an oxide layer of 75% Zr and 25% Ca", "family": "dipole layers between amorphous silica and largely crystalline hafnia", "design": {"dopant": "Zr", "codopant": "Ca", "share": 25}, "added_cations_1e14_per_cm2": {"Ca": 1.81, "Zr": 5.44}, "method": "Learned potentials made this structure. NEP89 quenched the two films, and PET-MAD relaxed them, and then, with every mass set to 25 u, melted the middle of the stack at 5000 K, held it at 3200 K for 4.5 ps, cooled it to 1400 K in 9 ps and then to 100 K, and relaxed it. r²SCAN at 500 eV (PAW, Γ point, dipole correction) then relaxed it for up to 12 steps, towards 0.12 eV/Å. Atoms tagged 0 stayed where the potentials put them, and those tagged 2 moved as one body. The undoped stacks' and crystalline oxides' values were calculated beforehand in the DFT code, with the same PAW files. A threshold shift is the vacuum step of a blank, which is the same stack with a layer of HfO₂, less this stack's.", "check_against_measurements": "This method missed its check: for six elements, differences between mean shifts were 0.32 V off, where 0.25 was allowed and predicting no change gives 0.44. That supports a large change's direction, and not its size. The other quantities are unchecked. No measured shift was compared for Ca. No measured shift was compared for Zr.", "limits": "There is no silicon channel, gate metal or fixed charge, and the layer was put at the interface by hand. The potentials have no explicit long-range electrostatics. PET-MAD's energies favour large dipoles more than r²SCAN's do, so it probably exaggerates differences between layers. The slab's free faces can set its gap. The melt's height is fixed by an assumed volume for each oxide, which the added thickness mostly repeats.", "note": "This is one small glass. Its step scatters from glass to glass by 0.6 to 1.2 V, depending on the layer, so only the mean of many is a prediction. A state's shares are as the DFT code divides it among the atoms, and another division would give other shares.", "zero_of_the_shifts": "The blank only adds HfO₂ to HfO₂, which should shift nothing, yet its vacuum step lies 0.26 ± 0.05 V from that of the stack with no layer, for an unknown cause. So the zero of these shifts is unsure by about that much, and those from the blank were mostly more negative than the measured ones.", "threshold_shift_of_all_cells_V": {"mean": -0.308, "standard_error": 0.065, "cells": 126, "mean_from_the_stack_with_no_layer": -0.053}, "r2SCAN": {"vacuum_step_hafnia_less_silica_eV": -1.546, "slab_gap_eV": 4.0, "highest_filled_state_shares": {"O": 0.94, "Si": 0.0, "Hf": 0.05, "Zr": 0.0, "Ca": 0.0}, "lowest_empty_state_shares": {"O": 0.39, "Si": 0.01, "Hf": 0.35, "Zr": 0.24, "Ca": 0.02}, "threshold_shift_V": 0.571, "largest_force_left_eV_per_angstrom": 0.109, "dopants": {"Ca": {"effective_coordination_number": 5.04, "oxygen_bond_angstrom": 2.334, "share_of_its_oxygens_on_Si": 0.18, "share_of_its_oxygens_on_Hf": 0.91}, "Zr": {"effective_coordination_number": 4.77, "oxygen_bond_angstrom": 2.042, "share_of_its_oxygens_on_Si": 0.33, "share_of_its_oxygens_on_Hf": 0.63}}, "Si_O_Si_bridges": 40, "oxygens_on_one_Si": 16, "O_O_bonds": 0}, "structure_from_the_learned_potentials": {"cell_angstrom": [10.5, 10.5, 29.0], "elements": "O O O O O O Si O Si Si Si O O O O O Si Si Si O O O O O O Si Si Si O O O Si O O O O Si O O O O Si O O O O Si Si O O Si Si O O Si O O O O O Si Si Si Si O O O Si O O O Si O O Hf O O Hf O Hf O O O Hf O Hf O O O O Hf O Hf Hf Hf Hf O O O O O O Hf O O O Hf O Hf O O O O Hf O O Hf Hf O O O Hf O O Hf O Hf O O O Hf Hf O O O Hf Hf O O O O Hf O O Zr O O Ca O O O O Zr O Zr O Ca O O O Zr Zr O O O Zr", "tags": "1011100110110100010100100110001000010111100100001000111100111110010101012111221222212211122121112112112221111211222212122112211221112212211122211111111111111111111111", "positions_angstrom": [[8.382, 2.133, 10.366], [5.072, 6.774, 6.482], [3.217, 7.641, 9.999], [9.938, 6.22, 12.217], [1.392, 8.415, 11.92], [7.881, 7.636, 6.145], [1.552, 8.604, 6.487], [6.748, 8.385, 10.913], [3.91, 6.142, 9.754], [4.148, 9.952, 6.32], [7.155, 9.923, 10.921], [1.758, 5.021, 12.931], [2.979, 3.093, 6.389], [8.167, 6.494, 10.134], [3.766, 5.393, 8.212], [9.77, 1.144, 8.577], [4.413, 2.364, 6.621], [6.539, 8.924, 17.279], [8.202, 1.289, 8.98], [3.412, 5.176, 10.933], [1.189, 4.68, 7.971], [5.832, 3.13, 6.313], [3.79, 0.709, 12.905], [2.469, 7.542, 7.352], [9.342, 5.638, 5.424], [0.41, 5.694, 13.443], [4.728, 1.06, 11.618], [9.357, 4.074, 5.87], [6.7, 7.83, 8.336], [0.802, 9.751, 7.351], [0.904, 6.839, 9.781], [0.252, 5.694, 8.832], [4.373, 0.968, 5.772], [9.897, 6.681, 7.832], [2.63, 5.498, 5.889], [5.506, 6.252, 10.012], [3.447, 0.871, 8.774], [5.986, 0.05, 11.843], [1.039, 9.612, 9.755], [8.615, 10.294, 11.507], [7.938, 4.552, 11.855], [7.42, 2.819, 6.593], [1.883, 1.278, 8.591], [9.864, 4.875, 14.382], [0.444, 3.66, 5.782], [4.423, 2.023, 8.209], [1.805, 4.212, 6.514], [0.62, 0.262, 8.59], [5.448, 2.509, 11.585], [3.784, 10.035, 7.912], [9.432, 7.019, 6.291], [6.34, 7.835, 6.759], [5.799, 10.156, 18.119], [9.963, 4.778, 9.937], [6.776, 7.212, 9.817], [5.715, 2.495, 18.016], [8.34, 2.939, 5.184], [7.462, 1.465, 7.526], [3.316, 1.086, 16.281], [3.85, 0.646, 10.32], [3.067, 4.335, 12.258], [8.989, 5.462, 11.063], [4.954, 5.048, 14.74], [3.541, 6.37, 6.937], [8.438, 3.956, 7.269], [7.266, 0.01, 9.412], [2.795, 9.296, 5.615], [9.04, 1.365, 11.71], [5.598, 9.187, 6.195], [6.632, 9.36, 15.704], [0.24, 7.899, 5.748], [1.65, 8.171, 10.326], [7.66, 3.123, 21.797], [3.531, 6.204, 17.914], [2.271, 6.642, 19.613], [8.277, 2.023, 12.958], [7.66, 10.124, 21.798], [3.822, 1.369, 22.295], [4.119, 6.374, 14.977], [1.156, 6.618, 23.39], [7.704, 1.371, 23.755], [10.188, 6.62, 21.996], [10.187, 3.12, 21.998], [10.04, 1.35, 18.423], [2.451, 4.869, 23.766], [1.157, 3.118, 23.39], [0.786, 8.085, 19.939], [9.074, 9.491, 13.879], [1.113, 7.08, 17.726], [7.704, 4.87, 23.753], [6.411, 3.118, 23.384], [6.19, 8.473, 20.206], [9.074, 4.869, 22.282], [1.908, 3.247, 19.78], [6.902, 2.728, 16.43], [7.357, 9.987, 19.799], [0.01, 1.369, 23.81], [0.536, 1.268, 16.476], [1.555, 10.336, 14.235], [5.264, 1.368, 23.816], [4.32, 4.308, 13.387], [2.836, 10.056, 18.202], [1.157, 10.118, 23.39], [0.01, 4.87, 23.812], [2.41, 6.622, 21.808], [0.477, 3.084, 18.136], [8.66, 10.043, 15.696], [1.656, 4.795, 16.235], [1.847, 1.479, 12.906], [10.186, 10.118, 21.999], [3.308, 8.344, 20.206], [3.704, 1.334, 20.129], [4.935, 10.118, 22.003], [6.41, 6.617, 23.383], [2.451, 1.372, 23.767], [5.263, 8.367, 23.815], [7.09, 6.799, 19.66], [9.074, 1.369, 22.283], [8.929, 6.361, 19.035], [2.409, 3.123, 21.807], [7.661, 6.622, 21.797], [9.866, 8.039, 18.309], [0.999, 5.016, 19.761], [2.452, 8.371, 23.764], [3.823, 8.368, 22.293], [8.167, 4.253, 16.608], [1.818, 9.814, 19.893], [5.264, 4.868, 23.815], [7.703, 8.37, 23.752], [0.292, 9.968, 18.332], [4.221, 1.09, 18.255], [1.671, 10.067, 16.509], [0.009, 8.367, 23.812], [4.935, 3.118, 22.003], [6.194, 5.092, 19.374], [6.411, 10.117, 23.385], [9.074, 8.368, 22.282], [0.896, 6.97, 14.378], [8.636, 1.151, 19.851], [8.779, 8.629, 20.086], [4.935, 6.618, 22.001], [3.822, 4.868, 22.294], [2.409, 10.125, 21.808], [3.529, 4.76, 20.104], [1.874, 2.802, 16.318], [10.404, 9.106, 16.025], [0.991, 1.353, 19.906], [4.43, 10.113, 14.738], [0.133, 1.354, 11.901], [2.901, 8.65, 15.783], [8.141, 9.32, 17.735], [6.283, 2.318, 14.652], [2.483, 6.665, 16.146], [2.704, 2.866, 11.777], [8.317, 5.689, 15.292], [6.536, 5.185, 14.261], [10.259, 5.087, 17.738], [9.064, 6.946, 16.491], [3.124, 3.001, 18.117], [1.762, 2.68, 14.375], [6.742, 3.286, 12.852], [4.668, 4.548, 18.334], [6.347, 7.413, 17.707], [5.086, 4.274, 16.192], [8.362, 1.32, 16.693], [0.434, 8.835, 13.634]]}, "structure_after_r2SCAN": {"cell_angstrom": [10.5, 10.5, 29.0], "elements": "O O O O O O Si O Si Si Si O O O O O Si Si Si O O O O O O Si Si Si O O O Si O O O O Si O O O O Si O O O O Si Si O O Si Si O O Si O O O O O Si Si Si Si O O O Si O O O Si O O Hf O O Hf O Hf O O O Hf O Hf O O O O Hf O Hf Hf Hf Hf O O O O O O Hf O O O Hf O Hf O O O O Hf O O Hf Hf O O O Hf O O Hf O Hf O O O Hf Hf O O O Hf Hf O O O O Hf O O Zr O O Ca O O O O Zr O Zr O Ca O O O Zr Zr O O O Zr", "tags": "1011100110110100010100100110001000010111100100001000111100111110010101012111221222212211122121112112112221111211222212122112211221112212211122211111111111111111111111", "positions_angstrom": [[8.304, 2.182, 10.331], [5.072, 6.774, 6.482], [3.19, 7.652, 10.009], [9.805, 6.238, 12.18], [1.312, 8.382, 11.914], [7.881, 7.636, 6.145], [1.552, 8.604, 6.487], [6.77, 8.38, 10.923], [3.869, 6.149, 9.752], [4.148, 9.952, 6.32], [7.142, 9.927, 10.914], [1.582, 4.966, 12.798], [2.979, 3.093, 6.389], [8.111, 6.454, 10.068], [3.766, 5.393, 8.212], [9.77, 1.144, 8.577], [4.413, 2.364, 6.621], [6.228, 8.859, 17.113], [8.202, 1.289, 8.98], [3.334, 5.165, 10.891], [1.189, 4.68, 7.971], [5.832, 3.13, 6.313], [3.698, 0.662, 12.857], [2.469, 7.542, 7.352], [9.342, 5.638, 5.424], [0.254, 5.615, 13.378], [4.677, 1.018, 11.604], [9.357, 4.074, 5.87], [6.7, 7.83, 8.336], [0.802, 9.751, 7.351], [0.895, 6.834, 9.775], [0.252, 5.694, 8.832], [4.373, 0.968, 5.772], [9.897, 6.681, 7.832], [2.63, 5.498, 5.889], [5.457, 6.279, 10.034], [3.447, 0.871, 8.774], [5.965, 0.046, 11.833], [1.024, 9.614, 9.759], [8.604, 10.34, 11.477], [7.873, 4.531, 11.811], [7.42, 2.819, 6.593], [1.883, 1.278, 8.591], [9.706, 4.764, 14.273], [0.444, 3.66, 5.782], [4.423, 2.023, 8.209], [1.805, 4.212, 6.514], [0.62, 0.262, 8.59], [5.348, 2.485, 11.527], [3.784, 10.035, 7.912], [9.432, 7.019, 6.291], [6.34, 7.835, 6.759], [5.496, 10.114, 17.927], [9.945, 4.773, 9.924], [6.736, 7.216, 9.814], [5.435, 2.452, 17.881], [8.34, 2.939, 5.184], [7.462, 1.465, 7.526], [3.048, 1.03, 16.13], [3.832, 0.577, 10.302], [2.914, 4.286, 12.166], [8.919, 5.439, 11.011], [4.75, 5.044, 14.631], [3.541, 6.37, 6.937], [8.438, 3.956, 7.269], [7.262, 0.005, 9.403], [2.795, 9.296, 5.615], [8.967, 1.427, 11.67], [5.598, 9.187, 6.195], [6.312, 9.274, 15.533], [0.24, 7.899, 5.748], [1.622, 8.169, 10.33], [7.316, 3.084, 21.628], [3.257, 6.149, 17.789], [1.958, 6.603, 19.451], [8.189, 2.017, 12.941], [7.316, 10.085, 21.628], [3.478, 1.33, 22.125], [3.911, 6.377, 14.858], [0.812, 6.579, 23.22], [7.36, 1.332, 23.585], [9.844, 6.581, 21.826], [9.843, 3.081, 21.828], [9.735, 1.317, 18.256], [2.107, 4.83, 23.596], [0.812, 3.079, 23.221], [0.46, 8.043, 19.772], [8.774, 9.261, 13.744], [0.824, 7.034, 17.569], [7.359, 4.832, 23.583], [6.067, 3.079, 23.215], [5.865, 8.449, 20.032], [8.73, 4.83, 22.113], [1.594, 3.207, 19.612], [6.675, 2.693, 16.33], [7.045, 9.95, 19.627], [-0.334, 1.33, 23.641], [0.262, 1.249, 16.315], [1.277, 10.312, 14.091], [4.92, 1.329, 23.646], [4.11, 4.252, 13.33], [2.525, 10.028, 18.056], [0.813, 10.079, 23.221], [-0.334, 4.831, 23.642], [2.066, 6.583, 21.639], [0.176, 3.052, 17.978], [8.352, 9.943, 15.518], [1.421, 4.752, 16.092], [1.745, 1.435, 12.796], [9.842, 10.079, 21.83], [2.975, 8.307, 20.036], [3.398, 1.3, 19.964], [4.59, 10.08, 21.833], [6.066, 6.578, 23.214], [2.107, 1.333, 23.597], [4.919, 8.328, 23.646], [6.78, 6.777, 19.488], [8.73, 1.33, 22.113], [8.612, 6.323, 18.832], [2.065, 3.084, 21.638], [7.317, 6.583, 21.628], [9.569, 7.991, 18.143], [0.686, 4.978, 19.607], [2.107, 8.332, 23.595], [3.479, 8.329, 22.123], [7.932, 4.216, 16.443], [1.485, 9.778, 19.727], [4.92, 4.829, 23.646], [7.359, 8.331, 23.582], [-0.037, 9.935, 18.171], [3.924, 1.049, 18.089], [1.381, 10.05, 16.359], [-0.335, 8.328, 23.643], [4.591, 3.079, 21.833], [5.9, 5.05, 19.258], [6.067, 10.078, 23.215], [8.73, 8.329, 22.112], [0.716, 6.89, 14.312], [8.317, 1.116, 19.675], [8.443, 8.575, 19.916], [4.591, 6.579, 21.831], [3.478, 4.829, 22.124], [2.065, 10.086, 21.639], [3.215, 4.703, 19.952], [1.607, 2.763, 16.166], [10.126, 9.085, 15.859], [0.673, 1.317, 19.746], [4.157, 9.898, 14.615], [0.053, 1.458, 11.777], [2.571, 8.602, 15.636], [7.826, 9.238, 17.551], [6.119, 2.325, 14.535], [2.252, 6.616, 16.029], [2.604, 2.816, 11.652], [8.116, 5.629, 15.089], [6.319, 5.18, 14.106], [9.98, 5.052, 17.568], [8.777, 6.937, 16.276], [2.838, 2.953, 17.955], [1.588, 2.652, 14.229], [6.633, 3.27, 12.782], [4.393, 4.488, 18.208], [6.021, 7.353, 17.549], [4.886, 4.27, 16.076], [8.09, 1.236, 16.548], [0.2, 8.742, 13.556]]}, "run_times": ["melt and quench of 2 cells with the learned potential PET-MAD, 64 runs (166 atoms): 1,982 to 6,646 s each on 4 vCPUs (AMD EPYC, Intel Xeon).", "r²SCAN relaxation, 126 runs (166 atoms): 110 to 870 s each on 16 vCPUs (AMD EPYC, Intel Xeon).", "HSE06 single point, 4 runs (166 atoms): 451 to 991 s each on 16 vCPUs (AMD EPYC, Intel Xeon)."]}